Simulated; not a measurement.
{"formula": "LiB6C", "space_group": "Amm2", "property": "Pockels effect", "method": {"name": "r²SCAN perturbation theory for χ⁽²⁾, the Raman tensors, the Born charges and the vibrations at Γ, in a clamped cell at 0 K and at low optical frequency", "program": "The DFT code, with our own scripts for combining those by Veithen, Gonze and Ghosez's formula", "known_error": "In our tests on ten bulk crystals with gaps over 1.5 eV in r²SCAN, a main entry was typically 16% from the measured one and 0.6 to 1.3 times it, but three or four times off against films of AlN and GaN, and other entries were rougher."}, "notes": ["r is in Voigt's notation, with x, y and z along a, b and c. Symmetry gives the entries that aren't listed, and all change sign in the inverted crystal.", "Each largest value is over all polarisations of the light and directions of the field. The field's sense, which isn't given, is the one that makes r positive, and its parts' signs follow that.", "A field E changes the refractive index n by −n³rE/2.", "A direction in square brackets is a lattice vector's.", "The remaining notes are on the crystal's structure and ground state.", "The gap in r²SCAN is typically 20 to 30% too narrow, by our tests."], "values": {"largest_r_pm_per_V": 0.29, "largest_n3r_pm_per_V": 4.48, "largest_n3r_over_the_permittivity_along_the_field_pm_per_V": 0.64, "of_the_largest_r": {"light_polarised": "along [011]", "field": "at θ = 60° from z and φ = 90° from x", "electrons_part_pm_per_V": 0.19, "ions_part_pm_per_V": 0.09, "clamped_permittivity_along_the_field": 7.13, "vibrations_that_give_most": [{"frequency_cm-1": 491, "part_pm_per_V": 0.03, "kinetic_energy": "82% on B and 11% on Li"}, {"frequency_cm-1": 471, "part_pm_per_V": 0.03, "kinetic_energy": "51% on B, 25% on C and 24% on Li"}, {"frequency_cm-1": 349, "part_pm_per_V": 0.02, "kinetic_energy": "77% on Li and 13% on B"}]}, "of_the_largest_n3r": {"light_polarised": "at θ = 48° from z and φ = 90° from x", "field": "at θ = 76° from z and φ = 90° from x", "refractive_index": 2.514, "r_pm_per_V": 0.28, "electrons_part_pm_per_V": 0.18, "ions_part_pm_per_V": 0.1, "vibrations_that_give_most": [{"frequency_cm-1": 491, "part_pm_per_V": 0.04, "kinetic_energy": "82% on B and 11% on Li"}, {"frequency_cm-1": 471, "part_pm_per_V": 0.03, "kinetic_energy": "51% on B, 25% on C and 24% on Li"}]}, "r_pm_per_V": {"r42": -0.28, "r23": -0.27, "r33": 0.19, "r13": 0.06, "r51": 0.05}, "electrons_parts_pm_per_V": {"r42": -0.16, "r23": -0.19, "r33": 0.03, "r13": -0.06, "r51": -0.08}, "ions_parts_pm_per_V": {"r42": -0.11, "r23": -0.09, "r33": 0.16, "r13": 0.12, "r51": 0.13}, "refractive_indices_for_light_polarised": {"along a": 2.92, "along b": 2.45, "along c": 2.601}}, "structure": {"cell": {"a": 4.693, "b": 8.987, "c": 5.635}, "sites": [["Li", "4d", 0, 0.206, 0], ["B", "4c", 0.3171, 0, 0.0634], ["B", "4c", 0.3166, 0, 0.578], ["B", "4e", 0.5, 0.1694, 0.158], ["B", "4e", 0.5, 0.169, 0.4829], ["B", "8f", 0.1937, 0.0978, 0.3214], ["C", "4c", 0.146, 0, 0.8194]], "relaxed_in": "r²SCAN", "starting_structure": "a calculated one from the Materials Project"}, "ground_state": {"method": "r²SCAN", "program": "dft", "energy_above_hull_meV_per_atom": 0, "magnetic_order": "none"}, "notes_on_the_results": {"notes": ["The electrons' response keeps r²SCAN's own gap, which is about 1.5 eV on its k-mesh, though a mesh can miss the band edges. The cell is clamped, as above its acoustic resonances, so the part that a piezoelectric strain adds is left out.", "The ratio of n³r to the clamped permittivity along the field is largest for about the same light and field as n³r. That permittivity is 7.04."]}, "run_times": {"this_property": ["r²SCAN DFPT Raman tensors and χ⁽²⁾ with their ground state (16 atoms, 5×5×5 k-mesh, 576-point k-mesh for the density and further k-points of its own for the field's response): 1.7 min on 16 vCPUs (AMD EPYC).", "r²SCAN DFPT Γ-point phonons, permittivity and Born charges with their ground state (16 atoms, 120 k-points, further k-points of its own for the field's response): 23 s on 16 vCPUs (AMD EPYC).", "Together these used 33 vCPU-minutes."]}}